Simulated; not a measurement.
{"formula": "Mg5RhAu2", "space_group": "Pbam", "property": "electric field gradients and quadrupole couplings", "method": {"name": "r²SCAN", "program": "dft", "known_error": "These runs use's own PAW data, which differ from the ground state's."}, "notes": ["The gradients are for atoms at rest. Vzz is the tensor's principal value of largest size. A coupling is the size of eQVzz/h, for the isotope's tabulated quadrupole moment Q (Stone, IAEA, INDC(NDS)-0833, 2021). A site's number counts its element's sites in the structure's order.", "Spin–orbit coupling is left out, which can move the gradients at and beside Au. In our tests it moved some heavy elements' by next to nothing, and Bi's in Bi₂Se₃ by over half."], "caution": "Some of these results are doubtful; see the notes after them.", "structure": {"cell": {"a": 5.659, "b": 11.142, "c": 4.417}, "sites": [["Mg", "2a", 0, 0, 0], ["Mg", "4g", 0.0976, 0.2661, 0], ["Mg", "4h", 0.174, 0.6063, 0.5], ["Rh", "2c", 0, 0.5, 0], ["Au", "4h", 0.1728, 0.8652, 0.5]], "relaxed_in": "r²SCAN", "starting_structure": "a calculated one from the Alexandria database"}, "values": {"sites": {"Mg1": {"Vzz_1e21_V_per_m2": -1.39, "asymmetry": 0.74, "isotope": "25Mg", "quadrupole_coupling_size_MHz": 6.68, "highest_NQR_line_MHz": 1.84}, "Mg2": {"Vzz_1e21_V_per_m2": 0.61, "asymmetry": 0.76, "isotope": "25Mg", "quadrupole_coupling_size_MHz": 2.94, "highest_NQR_line_MHz": 0.808}, "Mg3": {"Vzz_1e21_V_per_m2": -0.66, "asymmetry": 0.92, "isotope": "25Mg", "quadrupole_coupling_size_MHz": 3.16, "highest_NQR_line_MHz": 0.847}, "Rh": {"Vzz_1e21_V_per_m2": null}, "Au": {"Vzz_1e21_V_per_m2": 18.6, "asymmetry": 0.01, "Vzz_axis": "at 53° to its shortest bond (to Mg)", "isotope": "197Au", "quadrupole_coupling_size_MHz": 246, "highest_NQR_line_MHz": 123}}}, "ground_state": {"method": "r²SCAN", "program": "dft", "energy_above_hull_meV_per_atom": 26, "magnetic_order": "none"}, "notes_on_the_results": {"notes": ["In 10²¹ V/m², Vzz comes out as −0.42 (asymmetry 0.79) at Rh. That isn't given as a value, since it changes much with the k-points.", "Among the atoms of Au, Vzz lies along 2 different directions.", "By Löwdin's projections in the DFT code, Au's d orbitals hold 9.82 electrons, and dxy + dx²−y² − (dxz + dyz)/2 − dz² is −0.02, with z along the axis of Vzz. These counts move charge from anions to cations, so they compare only between sites with like neighbours, and to about 0.03 electron. A positive imbalance makes Vzz more positive, but uneven p orbitals, which aren't counted, often outweigh it.", "The gradient at Au is less sure than the known error says. Those of linear gold(I) were 11 to 38% too small, and those of square-planar gold(III) up to 1.9 mm/s off, most of all where the measured one is near zero.", "At Mg1, Mg2 and Mg3, a coarser mesh of k-points may change the gradient by up to a quarter, or by 0.04 × 10²¹ V/m² where it is small.", "Where the asymmetry is near 1, Vzz's sign and axis say little."]}, "run_times": {"this_property": ["r²SCAN single point with electric field gradients (16 atoms, 640 k-points): 91 s on 4 vCPUs (Intel Xeon).", "r²SCAN single point with electric field gradients on a coarser k-mesh as a check (16 atoms, 336 k-points): 2.1 min on 4 vCPUs (Intel Xeon).", "r²SCAN single point (16 atoms, 336 k-points): 20 s on 16 vCPUs (AMD EPYC).", "Together these used 20 vCPU-minutes."]}}